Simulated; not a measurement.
{"formula": "MoAl5", "space_group": "P6_322", "property": "orbital make-up of the electronic states", "method": {"name": "r²SCAN, with Löwdin's projections of the states", "program": "our DFT code", "known_error": "In our tests on 61 crystals, our DFT code and VASP agreed within 0.05 eV on a centre and 1 point on a share nine times in ten, but another choice of orbitals often changes a share by 10 to 60% of itself, and typically moves a centre by 0.1 eV, or by 0.3 for an early metal's d and 0.7 for a metal's p."}, "notes": ["Our DFT code projects the states on free atoms' orbitals, made orthogonal by Löwdin's method, and our own script averages over energy, so counts and shares are approximate.", "A shell's centre is the mean energy of the middle 80% of its filled states, over all its element's atoms, and its marks are the means around their 10% and 90% points. Its count includes its share of the bonds, so a formally empty shell has one too.", "Energies are from the Fermi level, and states are counted down to −17 eV. A shell may have gaps between its marks, so its centre is a mean and needn't be a level. Weight in a distant band can pull a mark far out, and the centre too.", "Densities of states are of both spins, and are converged to about 5%, except beside narrow peaks and in dips. Those at the Fermi level are averaged over about 0.1 eV, so beside a steep edge they take in its tail.", "The rest of the states lies in shells that aren't named, such as most elements' outer s, or in no orbital, as between the atoms. Most metals' empty p shells aren't projected on, so their neighbours' counts and shares take in part of that weight."], "values": {"filled_shells": {"Mo 4d": {"electrons_per_atom": 5.8, "centre_eV": -2.17, "lower_mark_eV": -5.1, "upper_mark_eV": -0.8}, "Al 3p": {"electrons_per_atom": 2.1, "centre_eV": -4.34, "lower_mark_eV": -8.7, "upper_mark_eV": -1.2}}, "states_at_the_fermi_level_per_eV_per_atom": 0.16, "mean_states_per_eV_per_atom_in_ranges_from_the_fermi_level": {"−1.5 to 0 eV": 0.47, "−0.3 to 0 eV": 0.15, "0 to 0.3 eV": 0.19, "0 to 1.5 eV": 0.31}, "shares_at_the_fermi_level_percent": {"Mo 4d": 46, "Al 3p": 39, "the rest": 15}, "states_at_the_fermi_level_per_eV_per_atom_of_its_element": {"Mo 4d": 0.44, "Al 3p": 0.074}}, "structure": {"cell": {"a": 4.873, "c": 8.83}, "sites": [["Mo", "2c", "1/3", "2/3", 0.25], ["Al", "2b", 0, 0, 0.25], ["Al", "2d", "1/3", "2/3", 0.75], ["Al", "6g", 0.6629, 0, 0]], "relaxed_in": "r²SCAN", "starting_structure": "a measured one from the Crystallography Open Database"}, "ground_state": {"method": "r²SCAN", "program": "our DFT code", "energy_above_hull_meV_per_atom": 0, "magnetic_order": "none"}, "notes_on_the_results": {"notes": ["Within 1.5 eV of the Fermi level the density of states, per eV and atom and averaged over about 0.1 eV, is highest (0.99) at −1.40 eV. It stays above half of that from −2.23 to −0.68 eV. Within 1.5 eV of the Fermi level it is lowest (0.14) at −0.20 eV."]}, "run_times": {"this_property": ["Our DFT code, r²SCAN single point with density of states (12 atoms, 324 k-points, 2,048-point k-mesh for the density of states): 20 s on 16 vCPUs (AMD EPYC)."]}}